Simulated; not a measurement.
{"formula": "Sn2VF8", "space_group": "C2/m", "property": "band gap and magnetic moments under pressure", "method": {"name": "r²SCAN+U+rVV10 (U = 1 eV on V), from cells of slightly less and more volume with the shape and atoms relaxed, at 0 K", "program": "dft", "known_error": "In our tests of r²SCAN on nine mostly stiff crystals without moments, the gap's dE/d ln V was on average 1.0 eV from the measured one and its dE/dP 7 meV per GPa, though a soft crystal's error per GPa can be many times that, and those tests say nothing of a magnet's slopes."}, "notes": ["Its molecules, chains or layers are only weakly bound to one another, so the modulus, and any slope per GPa, is rough.", "The slopes leave out spin–orbit coupling, which can change them.", "The remaining notes are on the crystal's structure and ground state.", "In our tests on five chlorides and bromides, the gap in r²SCAN with a U was up to 1.5 eV too narrow. We have tested no fluoride, whose gap may be several eV too narrow.", "r²SCAN+U+rVV10 can choose the wrong magnetic order, or give one to a crystal that really has none.", "A U can give moments to a compound with one d electron that really has none, as it does the metal SrVO₃, and VO₂, whose ions really pair."], "caution": "Some of these results are doubtful; see the notes after them.", "structure": {"cell": {"a": 10.962, "b": 7.099, "c": 4.525, "beta": 110.1}, "sites": [["Sn", "4i", 0.3556, 0, 0.6488], ["V", "2a", 0, 0, 0], ["F", "4i", 0.1384, 0, 0.8814], ["F", "4i", 0.432, 0, 0.1844], ["F", "8j", 0.0824, 0.1904, 0.2946]], "relaxed_in": "r²SCAN+U+rVV10 (U = 1 eV on V)", "starting_structure": "a calculated one from the Alexandria database"}, "values": {"gap_slope_with_pressure_meV_per_GPa": null, "gap_slope_with_log_volume_eV": null, "least_direct_gap_slope_with_log_volume_eV": 1.72, "log_moment_slope_with_log_volume": -0.01, "hydrostatic_bulk_modulus_GPa": 27.6}, "ground_state": {"method": "r²SCAN+U+rVV10", "program": "dft", "energy_above_hull_meV_per_atom": 101, "band_gap_eV": 1.47, "band_gap_with_spin_orbit_eV": 1.46, "magnetic_order": "ferromagnetic", "kind_of_order_is_decided_in_this_method": false}, "notes_on_the_results": {"notes": ["With 2% less and more volume (steps of 0.02 in ln V), and the shape and atoms relaxed, in the same magnetic order, the pressure changes by +0.62 and −0.48 GPa, which is a bulk modulus of 27.6 GPa. Each 1% of volume changes a by 0.22%, b by 0.19% and c by 0.53%, and the angles too.", "The r²SCAN+U+rVV10 gap changes by −44 meV when squeezed and by +30 meV when stretched. Those make no single slope, as the bottom of the conduction bands moves to another k-point when squeezed. The squeezed side alone gives a dE/d ln V of 2.20 eV and the stretched side 1.50, and neither counts as a result.", "The least direct gap changes by −37 meV when squeezed and by +32 meV when stretched, so its dE/d ln V is 1.72 eV and its dE/dP is −62.5 meV per GPa.", "The integral of the spin density's size, which is 0.11 μB per atom, changes by +0.03% when squeezed and by 0.00% when stretched, so d ln m/d ln V is −0.01. The net moment doesn't change.", "Its elastic constants didn't settle whether the structure is mechanically stable, and these results are for it with its symmetry kept.", "The remaining notes are on the crystal's structure and ground state.", "The crystal's relaxation moved far from the starting structure.", "The magnetic order is undecided, since the lowest states are too close to rank with confidence.", "The gap depends on the order: in r²SCAN+U+rVV10 and on the same k-points, another state, with opposed spins and no net moment, has a gap that is 0.09 eV wider."]}, "run_times": {"this_property": ["r²SCAN+U+rVV10 relaxation in a fixed cell, 9 runs (11 atoms, 252 k-points, spin-polarised): from 8 s (1 step) to 72 s (5 steps) on 16 vCPUs, summing to 4.9 min.", "r²SCAN+U+rVV10 single point with band energies, 3 runs (11 atoms, 252 k-points, bands at 69 k-points, spin-polarised): 11 to 28 s each on 16 vCPUs (Intel Xeon), summing to 66 s.", "Together these used 97 vCPU-minutes."]}}